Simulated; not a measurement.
{"reaction": "ZrCp2Me2 + H2O → ZrCp2Me(OH) + CH4", "what": "Exchange of Me in bis(cyclopentadienyl)dimethylzirconium with H2O, in the gas", "ligands": {"Cp": "cyclopentadienyl", "Me": "methyl", "OH": "hydroxo"}, "about": "Each species is calculated as one uncharged molecule in vacuum, in its lowest form found, whatever its form in a real solid, liquid or vapour. Molecules are chosen to fill series, and some have never been made.", "series": ["Exchange of Me in MCp2Me2 with H2O, in the gas", "Exchange of Me in ZrCp2Me2 with a co-reactant, in the gas"], "method": {"program": "The DFT code, in Gaussian basis sets, with all electrons and scalar relativity (X2C).", "structures": "Shapes, conformers and spins were searched with the learned potential OrbMol-v2. The lowest few of each spin were then relaxed in PBE0-D3(BJ), which also gave the harmonic vibrations. That used x2c-TZVPPall on C and H, and the energies' basis on other atoms.", "energies": "Single points on those structures, each with a search for lower electronic states, in x2c-TZVPPall (quadruple zeta from K on) with added diffuse functions, and with no counterpoise correction. Open shells are unrestricted, and so is a singlet where that lowers it. Each species has the spin that is lowest in ωB97M-V, which is the main method. ωB97M(2) is a double hybrid.", "CCSD(T)": "On restricted Hartree–Fock orbitals, in x2c-TZVPPall, plus MP2's change on going to x2c-QZVPPall with added diffuse functions. Hf to Hg instead have cc-pwCVTZ-PP and cc-pwCVQZ-PP, with core potentials. The valence is correlated, with any shells just under it, and the rest is frozen. It isn't extrapolated to a complete basis.", "thermal_terms": "An ideal gas at 1 bar, of rigid rotors with PBE0-D3(BJ)'s unscaled harmonic vibrations. The entropy of modes under about 100 cm⁻¹ is damped by Grimme's formula. Only one conformer counts, so entropies and free energies of floppy molecules are rough. All the methods share these terms, and the spin–orbit shift.", "charges_and_bond_orders": "Intrinsic charges and spin populations come from the DFT code's own form of intrinsic atomic orbitals, and bond orders are Wiberg–Mayer indices in similar orbitals.", "spin_orbit_coupling": "Its shift is that of self-consistent two-component PBE0, in a triple-zeta basis with spin–orbit core potentials on heavy atoms. A light degenerate radical has its first-order lowering instead, and a free F, Cl or Br atom has its hydride's shift plus that lowering (an atom's from the DFT code's built-in PBE atom)."}, "check_against_measurements": "This reaction counts as unchecked, as the check had too few cases like it. On 30 measured exchange enthalpies (nearly all the mean, per ligand, of replacing all of a centre's halides, methyls or hydrides with HF or water), ωB97M-V is off by a mean of 5 kJ/mol (11%), and passes the marks that were set beforehand.", "check_of_the_search": "Of 139 random reactions that were searched again, with 2.5 times the effort and other random starts, 0 of 263 species and 2 of 32 saddles came out over 4 kJ/mol lower. The largest fall in a barrier was 41 kJ/mol (13%). The reaction enthalpies moved by a mean of 0.1 kJ/mol (0.04%). That leaves out 1 whose repeat hadn't ended.", "products_less_reactants": {"enthalpy_at_298_K_kJ_per_mol": {"ωB97M-V": -155.3, "PBE0-D3(BJ)": -150.6, "r²SCAN-D4": -162.4, "ωB97M(2)": -157.9, "CCSD(T)": -153.8}, "agreement": "The 5 values agree on its sign. They span 12 kJ/mol, or 8% of ωB97M-V's.", "its_parts_kJ_per_mol": {"ωB97M-V electronic energy": -158.2, "spin–orbit shift": 0.0, "PBE0-D3(BJ) zero-point energy": 4.5, "heating to 298 K": -1.6}, "PBE0-D3(BJ)_entropy_at_298_K_J_per_mol_K": -8, "ωB97M-V_Gibbs_energy_at_1_bar_kJ_per_mol": {"298 K": -153, "500 K": -151, "700 K": -149}, "D3(BJ)_dispersion's_part_of_PBE0's_value_kJ_per_mol": 5.4}, "barrier": {"path": "One step, in the reactant's spin, in which one molecule of the co-reactant binds to the centre, and passes a hydrogen to the leaving ligand's donor atom. No other mechanism was searched, and one may be faster. Any complex of the two reactants isn't calculated here. Where a Lewis acid meets a base such as NH3 or H2O, the barrier from their complex can be higher by 100 kJ/mol or more.", "search": "It's the lowest found in 32 tries with the learned potential OrbMol-v2, refined in PBE0-D3(BJ). Only the potential's own saddle, which lies close by, was followed downhill to both sides.", "check_against_measurements": "This kind of step is unchecked, as the check had no such case. A check on 9 measured activation energies (of β-hydride elimination from alkyls of B, Al and Ga, and of the decay of SiH4, Si2H6 and GeH4) missed its marks, as only 5 gave a saddle in PBE0. With ωB97M-V added for such saddles, 9 of the same cases give one, and ωB97M-V is off by a mean of 10 kJ/mol (6.3%), and most on Si2H6, whose saddle lies under its products. Its changes between like molecules are 83% off, and too few are clear for a verdict.", "from_the_separate_reactants_to_the_saddle_without_tunnelling": {"enthalpy_at_298_K_kJ_per_mol": {"ωB97M-V": 23.4, "PBE0-D3(BJ)": 17.8, "r²SCAN-D4": 8.4, "ωB97M(2)": 22.7, "CCSD(T)": 23.2}, "agreement": "The 5 values agree on its sign. They span 15 kJ/mol, or 64% of ωB97M-V's.", "its_parts_kJ_per_mol": {"ωB97M-V electronic energy": 26.6, "spin–orbit shift": 0.0, "PBE0-D3(BJ) zero-point energy": 4.1, "heating to 298 K": -7.3}, "PBE0-D3(BJ)_entropy_at_298_K_J_per_mol_K": -169, "ωB97M-V_Gibbs_energy_at_1_bar_kJ_per_mol": {"298 K": 74, "500 K": 108, "700 K": 142}, "D3(BJ)_dispersion's_part_of_PBE0's_value_kJ_per_mol": -13.1}, "saddle_in_PBE0-D3(BJ)": {"imaginary_wavenumber_cm⁻¹": 1026, "breaking": [{"bond": "O–H", "length_Å": 1.158, "order": 0.45}, {"bond": "Zr–C", "length_Å": 2.61, "order": 0.38}], "forming": [{"bond": "C–H", "length_Å": 1.437, "order": 0.36}, {"bond": "Zr–O", "length_Å": 2.264, "order": 0.41}], "moving_hydrogen's_intrinsic_charge_e": 0.31, "centre's_intrinsic_charge_e": 1.3, "atoms_Å": "Zr 0.000 0.000 0.000; C -1.192 -1.106 -1.945; C 0.054 -0.674 -2.456; C 0.076 0.727 -2.426; C -1.157 1.171 -1.893; C -1.947 0.036 -1.625; H -1.510 -2.133 -1.840; H 0.852 -1.312 -2.797; H 0.894 1.354 -2.746; H -1.454 2.196 -1.739; H -2.946 0.047 -1.223; C 1.012 2.288 0.193; C 0.380 2.052 1.428; C 1.067 1.004 2.076; C 2.122 0.594 1.246; C 2.082 1.372 0.068; H 0.729 3.034 -0.531; H -0.483 2.572 1.808; H 0.796 0.557 3.020; H 2.816 -0.205 1.451; H 2.766 1.299 -0.763; C 1.667 -1.979 -0.338; H 2.343 -2.376 0.427; H 2.249 -1.252 -0.909; H 1.414 -2.795 -1.020; C -1.947 0.366 1.184; H -2.657 -0.448 0.998; H -2.462 1.304 0.953; H -1.715 0.356 2.251; O -0.286 -1.806 1.335; H 0.545 -2.022 0.558; H -1.113 -2.277 1.222"}}, "rates": {"method": "Transition-state theory for this one path, with no tunnelling or recrossing, for a free precursor molecule in 100 Pa of the co-reactant. It's capped where the step or its reverse would outrun the collisions of hard spheres 5 Å across. Where the two bind by over about 90 kJ/mol, most of the precursor can be held as their complex, and reacts more slowly than this. It's the forward rate alone, in the high-pressure limit, so a small molecule at a reactor's pressure can be far slower, and a surface far faster. The rates aren't checked against measurements, and an error of 10 kJ/mol changes one 8-fold at 300 °C. The methods share their entropies, whose error can be tenfold too, and isn't in the spread.", "200 °C": {"log10_of_the_rate_per_s": {"ωB97M-V": -1.4, "PBE0-D3(BJ)": -0.8, "r²SCAN-D4": 0.2, "ωB97M(2)": -1.4, "CCSD(T)": -1.4}, "spread_across_methods_in_powers_of_ten": 1.7, "in_ωB97M-V": {"set_by": "the saddle", "ΔH_kJ_per_mol": 23, "log10_of_the_prefactor_of_exp(−ΔH/RT)_per_s": 1.1}}, "300 °C": {"log10_of_the_rate_per_s": {"ωB97M-V": -0.9, "PBE0-D3(BJ)": -0.4, "r²SCAN-D4": 0.4, "ωB97M(2)": -0.9, "CCSD(T)": -0.9}, "spread_across_methods_in_powers_of_ten": 1.4, "in_ωB97M-V": {"set_by": "the saddle", "ΔH_kJ_per_mol": 23, "log10_of_the_prefactor_of_exp(−ΔH/RT)_per_s": 1.2}}, "400 °C": {"log10_of_the_rate_per_s": {"ωB97M-V": -0.5, "PBE0-D3(BJ)": -0.1, "r²SCAN-D4": 0.6, "ωB97M(2)": -0.5, "CCSD(T)": -0.5}, "spread_across_methods_in_powers_of_ten": 1.2, "in_ωB97M-V": {"set_by": "the saddle", "ΔH_kJ_per_mol": 24, "log10_of_the_prefactor_of_exp(−ΔH/RT)_per_s": 1.3}}}, "species": [{"species": "ZrCp2Me2", "name": "bis(cyclopentadienyl)dimethylzirconium", "formula": "C12H16Zr", "spin": "singlet", "starts_relaxed": {"by the learned potential": 32, "by DFT, until clearly higher": 1}, "in_PBE0-D3(BJ)": {"bonds_to_the_centre": [{"ligand": "Cp", "count": 2, "binds": "by 5 of its 5 possible donor atoms", "distances_Å": {"Zr–C": [2.502, 2.507, 2.535, 2.536, 2.544]}, "sum_of_those_bonds'_orders": 1.2, "ligand's_intrinsic_charge_e": -0.27}, {"ligand": "Me", "count": 2, "distances_Å": {"Zr–C": 2.268}, "bond_order": 0.82, "relaxed_force_constant_N_per_m": 161, "ligand's_intrinsic_charge_e": -0.38}], "angles_degrees": {"C–Zr–C": [100], "C–Zr–Cp": [105], "Cp–Zr–Cp": [133]}, "centre's_charge_e": {"intrinsic": 1.31, "Bader": 2.1}, "dipole_moment_D": 1.8, "highest_filled_level_eV": -6.81, "orbital_gap_eV": 5.77, "zero_point_energy_kJ_per_mol": 627.3, "entropy_at_298_K_J_per_mol_K": 487, "strongest_harmonic_infrared_bands_[cm⁻¹,km/mol]": [[471, 35], [497, 39], [819, 344], [1044, 47], [3098, 80]], "atoms_Å": "Zr 0.000 0.000 0.000; C -1.224 -0.955 -2.015; C 0.061 -0.595 -2.464; C 0.178 0.805 -2.368; C -1.043 1.310 -1.860; C -1.910 0.219 -1.652; H -1.606 -1.961 -1.935; H 0.828 -1.275 -2.800; H 1.040 1.391 -2.644; H -1.277 2.348 -1.682; H -2.913 0.271 -1.261; C 0.789 2.283 0.673; C 0.276 1.710 1.851; C 1.105 0.627 2.204; C 2.138 0.534 1.253; C 1.941 1.551 0.298; H 0.384 3.136 0.152; H -0.610 2.027 2.379; H 0.955 -0.036 3.043; H 2.927 -0.201 1.244; H 2.570 1.749 -0.556; C 1.049 -2.010 0.072; H 1.237 -2.284 1.116; H 2.010 -2.048 -0.450; H 0.410 -2.781 -0.369; C -1.815 -0.471 1.278; H -2.351 -1.322 0.846; H -2.535 0.347 1.379; H -1.498 -0.750 2.288"}}, {"species": "H2O", "name": "water", "formula": "H2O", "smiles": "O", "spin": "singlet"}, {"species": "ZrCp2Me(OH)", "name": "bis(cyclopentadienyl)(hydroxo)(methyl)zirconium", "formula": "C11H14OZr", "spin": "singlet", "starts_relaxed": {"by the learned potential": 32, "by DFT, until clearly higher": 1}, "in_PBE0-D3(BJ)": {"bonds_to_the_centre": [{"ligand": "Cp", "count": 1, "binds": "by 5 of its 5 possible donor atoms", "distances_Å": {"Zr–C": [2.515, 2.539, 2.544, 2.547, 2.549]}, "sum_of_those_bonds'_orders": 1.15, "ligand's_intrinsic_charge_e": -0.3}, {"ligand": "Cp", "count": 1, "binds": "by 5 of its 5 possible donor atoms", "distances_Å": {"Zr–C": [2.522, 2.526, 2.535, 2.544, 2.545]}, "sum_of_those_bonds'_orders": 1.17, "ligand's_intrinsic_charge_e": -0.3}, {"ligand": "Me", "count": 1, "distances_Å": {"Zr–C": 2.278}, "bond_order": 0.82, "relaxed_force_constant_N_per_m": 158, "ligand's_intrinsic_charge_e": -0.38}, {"ligand": "OH", "count": 1, "distances_Å": {"Zr–O": 1.974}, "bond_order": 0.97, "relaxed_force_constant_N_per_m": 265, "ligand's_intrinsic_charge_e": -0.4}], "angles_degrees": {"C–Zr–Cp": [103], "C–Zr–O": [99], "Cp–Zr–Cp": [131], "Cp–Zr–O": [107, 109]}, "centre's_charge_e": {"intrinsic": 1.37, "Bader": 2.22}, "dipole_moment_D": 2.0, "highest_filled_level_eV": -6.68, "orbital_gap_eV": 6.06, "zero_point_energy_kJ_per_mol": 571.0, "entropy_at_298_K_J_per_mol_K": 481, "strongest_harmonic_infrared_bands_[cm⁻¹,km/mol]": [[351, 51], [462, 79], [477, 155], [816, 319], [3966, 85]], "atoms_Å": "Zr 0.000 0.000 0.000; C 1.237 0.360 2.188; C 0.941 -1.012 2.143; C 1.679 -1.582 1.079; C 2.435 -0.565 0.477; C 2.146 0.645 1.140; H 0.835 1.075 2.889; H 0.262 -1.539 2.794; H 1.643 -2.614 0.767; H 3.062 -0.676 -0.393; H 2.574 1.609 0.913; C -0.600 2.169 -1.165; C -1.756 1.365 -1.233; C -2.247 1.193 0.075; C -1.390 1.880 0.956; C -0.371 2.487 0.187; H 0.017 2.470 -1.998; H -2.184 0.940 -2.129; H -3.117 0.623 0.356; H -1.496 1.935 2.028; H 0.436 3.093 0.568; C -1.513 -1.631 0.492; H -2.031 -1.506 1.447; H -1.007 -2.600 0.514; H -2.275 -1.673 -0.293; O 0.567 -0.641 -1.779; H 0.218 -0.411 -2.637"}}, {"species": "CH4", "name": "methane", "formula": "CH4", "smiles": "C", "spin": "singlet"}], "run_times": ["search over shapes, conformers and spins, with the learned potential OrbMol-v2, 4 runs (3 to 29 atoms): 13 to 319 s each on 4 vCPUs (AMD EPYC).", "PBE0-D3(BJ) relaxations and vibrations, in the DFT code, 2 runs (27 to 29 atoms): 222 to 310 s each on 16 vCPUs (AMD EPYC).", "single points in four functionals, with PBE0's charges and bond orders, in the DFT code, 3 runs (27 to 32 atoms): 196 to 225 s each on 16 vCPUs (AMD EPYC).", "PBE0-D3(BJ) relaxations and vibrations, in the DFT code, 2 runs (3 to 5 atoms): 7 s each on 4 vCPUs (AMD EPYC).", "single points in four functionals, with PBE0's charges and bond orders, in the DFT code, 2 runs (3 to 5 atoms): 13 to 14 s each on 4 vCPUs (AMD EPYC).", "PBE0 single points without and with spin–orbit coupling, in the DFT code, 2 runs (27 to 29 atoms): 42 to 44 s each on 8 vCPUs (AMD EPYC).", "CCSD(T) in a triple-zeta basis, and MP2 in a quadruple-zeta one, in the DFT code, 2 runs (29 to 32 atoms): 64 to 101 s each on one H200.", "PBE0 single points without and with spin–orbit coupling, in the DFT code, 2 runs (3 to 5 atoms): 3 s each on 4 vCPUs (AMD EPYC).", "CCSD(T) in a triple-zeta basis, and MP2 in a quadruple-zeta one, in the DFT code, 2 runs (3 to 5 atoms): 3 to 5 s each on 4 vCPUs (AMD EPYC).", "CCSD(T) in a triple-zeta basis, and MP2 in a quadruple-zeta one, in the DFT code (27 atoms): 60 s on one H100.", "search for the saddle point, with the learned potential OrbMol-v2 (32 atoms): 1,264 s on 4 vCPUs (AMD EPYC).", "PBE0-D3(BJ) saddle search and vibrations, in the DFT code (32 atoms): 315 s on 16 vCPUs (AMD EPYC).", "PBE0 single points without and with spin–orbit coupling, in the DFT code (32 atoms): 48 s on 16 vCPUs (AMD EPYC)."]}